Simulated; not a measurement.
{"formula": "Ca2Zn6Ga", "space_group": "P-3m1", "property": "surface energy and work function", "of": {"face": "(0 0 0 1)", "termination": "half a plane of Ga, with Ca at 0.81 Å beneath it as cut"}, "method": {"name": "r²SCAN on a slab", "program": "dft", "known_error": "In our r²SCAN tests, work functions were 0.2 eV too low on average and up to 0.7 (37 faces of 16 crystals), and five elements' mean surface energies within 21% of measurement; compounds' are untested."}, "notes": ["The surface stress is rough: in our test on one face of a metal, it went from 0.8 to 1.9 N/m with the mesh and the thickness.", "The cut leaves half of one plane on each side, and a face that ends in a whole plane can have very different values.", "The cut breaks 22.0 Ca–Zn (3.27 Å), 11.0 Ca–Ca (3.62 Å), 11.0 Ca–Ga (3.34 Å) and 11.0 Zn–Ga (2.69 Å) bonds per nm², for the two new faces together.", "The slab is bare and stoichiometric. A learned potential (PET-OMat) chose its cut and starting positions, from which r²SCAN relaxed it, with its middle held. A reconstruction may have been missed, and no other thickness was tried."], "caution": "Some of these results are doubtful; see the notes after them.", "values": {"surface_energy_J_per_m2": 0.83, "work_function_eV": 2.49, "tensile_surface_stress_averaged_over_directions_N_per_m": -0.5, "outer_atoms_move_out_from_slab_middle_A": {"Ga": -1.01}}, "structure": {"cell": {"a": 5.606, "c": 6.048}, "sites": [["Ca", "2d", "1/3", "2/3", 0.1348], ["Zn", "6i", 0.1762, 0.8238, 0.6563], ["Ga", "1a", 0, 0, 0]], "relaxed_in": "r²SCAN", "starting_structure": "a calculated one from the Alexandria database", "slab": {"atoms": 54, "thickness_A": 18.1, "surface_cell": {"a": 5.61, "b": 9.71, "gamma": 90.0}}}, "ground_state": {"method": "r²SCAN", "program": "dft", "energy_above_hull_meV_per_atom": 63, "magnetic_order": "none"}, "notes_on_the_results": {"notes": ["Relaxing moves Ga atoms by up to 1.0 Å, so the values are of a face that has rearranged, and may no longer end as it was cut."]}, "run_times": {"this_property": ["The learned potential PET-OMat, first guess at the structure, which DFT may not use (9 atoms): 10 s on 4 vCPUs (AMD EPYC).", "The learned potential PET-OMat, screening and relaxations of candidate slabs, 3 runs (at most 112 atoms): from 51 s (1 face) to 5.0 min (13 faces) on 16 vCPUs, summing to 6.9 min.", "r²SCAN relaxation in a fixed cell, 4 runs (cell with vacuum): from 34 s (27 atoms, 49 k-points, 5 steps) to 84 s (54 atoms, 28 k-points, 6 steps) on 16 vCPUs, summing to 3.9 min.", "r²SCAN single point, 7 runs: from 19 s (27 atoms, 90 k-points, cell with vacuum) to 3.0 min (54 atoms, 60 k-points, cell with vacuum) on 16 vCPUs, summing to 8.3 min.", "Together these used 5.1 vCPU-hours.", "These runs were for 4 cuts of its faces together."]}}